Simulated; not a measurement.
{"formula": "Cu2MgAlS4", "space_group": "I-42m", "property": "relaxed structure and formation energy", "method": {"name": "r²SCAN", "program": "dft", "known_error": "On compounds other than oxides and halides in our tests, it missed measured formation enthalpies by 0.06 eV per atom and volumes by 1.6% on average. Its competing phases and elements may have used any of our builds. Put on one zero, their energies agreed within 0.13 meV per atom in nine of ten, but about one magnetic run in fifty ended in another state."}, "notes": ["A learned potential took the relaxation's first steps, and DFT finished it. No distortion of lower symmetry was looked for, except any that an order of spins or orbitals brings, so the crystal may be unstable against one.", "The hull is built from a list of measured and predicted phases of these elements, in the same method. Most of those were relaxed by a learned potential and then loosely by DFT, which in a few left the potential's cell as it was.", "In our tests the cohesive energies of 22 transition metals missed by 0.4 eV per atom on average, and a compound carries its elements' errors in proportion.", "The states at the Fermi level are averaged over about 0.1 eV.", "Our list of phases has no other structure of this formula, so none was compared."], "caution": "Some of these results are doubtful; see the notes after them.", "structure": {"cell": {"a": 5.362, "c": 10.728}, "sites": [["Cu", "4d", 0, 0.5, 0.25], ["Mg", "2a", 0, 0, 0], ["Al", "2b", 0, 0, 0.5], ["S", "8i", 0.2361, 0.2361, 0.3713]], "relaxed_in": "r²SCAN", "before_relaxation": {"source": "a calculated one from the Alexandria database", "space_group": "I-42m", "cell": {"a": 5.409, "c": 10.734}, "sites": [["Cu", "4d", 0, 0.5, 0.25], ["Mg", "2a", 0, 0, 0], ["Al", "2b", 0, 0, 0.5], ["S", "8i", 0.236, 0.236, 0.3709]]}}, "values": {"formation_energy_eV_per_atom": -0.942, "energy_above_hull_meV_per_atom": 40, "cohesive_energy_eV_per_atom": 4.06, "band_gap_eV": 0.0, "states_at_fermi_level_per_eV_per_atom": 0.47, "unenhanced_sommerfeld_coefficient_mJ_per_K2_per_mol_of_atoms": 1.11, "density_g_per_cm3": 3.3, "volume_Å3_per_atom": 19.28, "magnetic_order": "ferromagnetic", "kind_of_order_is_decided_in_this_method": false, "net_moment_μB_per_formula_unit": 0.94, "dimensions_of_bonding": 3, "is_polar": false, "nearest_neighbours_Å": {"Al–S": 2.26, "Cu–S": 2.3, "Mg–S": 2.43}, "neighbours": {"Cu": "4 S at 2.30 Å [CuS₄ tetrahedron]", "Mg": "4 S at 2.43 Å [MgS₄ tetrahedron]", "Al": "4 S at 2.26 Å [AlS₄ tetrahedron, angles 105 to 112°]", "S": "1 Al at 2.26 Å, 2 Cu at 2.30 Å and 1 Mg at 2.43 Å"}, "shortest_distances_of_other_pairs_Å": {"Cu–Cu": 3.79, "Mg–Al": 3.79, "Cu–Mg": 3.79, "Cu–Al": 3.79}, "lowest_mixture_of_other_formulas": [{"formula": "Cu3AlS4", "space_group": "Amm2", "share_of_atoms": 0.5, "formation_energy_eV_per_atom": -0.639, "structure_is_from": "our own calculations"}, {"formula": "MgS", "space_group": "Fm-3m", "share_of_atoms": 0.25, "formation_energy_eV_per_atom": -1.677, "structure_is_from": "the Materials Project"}, {"formula": "CuAlS2", "space_group": "I-42d", "share_of_atoms": 0.25, "formation_energy_eV_per_atom": -0.971, "structure_is_from": "the Materials Project"}], "energy_above_that_mixture_meV_per_atom": 40}, "notes_on_the_results": {"notes": ["Through its 4 S, Cu shares corners with 4 Cu (Cu–S–Cu 111°), 4 Mg and 4 Al. Through its 4 S, Mg shares corners with 8 Cu and 4 Al. Through its 4 S, Al shares corners with 8 Cu and 4 Mg.", "The formation energy is relative to fcc Cu, hcp Mg, fcc Al and orthorhombic S₈.", "The magnetic order is undecided, since the lowest states are too close to rank with confidence. DFT often gives a metal weak moments that the real one lacks, so this one's may not be real."]}, "run_times": {"relaxation_and_ground_state": ["The learned potential PET-MAD, first guess at the structure, which DFT may not use (8 atoms): 13 s on 4 vCPUs (AMD EPYC).", "r²SCAN single point, 8 runs: from 7 s (8 atoms, 200 k-points, light settings) to 36 s (8 atoms, 600 k-points, spin-polarised) on 4 vCPUs (AMD EPYC), summing to 2.4 min.", "r²SCAN single point, 5 runs (spin-polarised): from 10 s (16 atoms, 128 k-points, light settings) to 21 s (16 atoms, 300 k-points) on 16 vCPUs (AMD EPYC), summing to 69 s.", "r²SCAN relaxation (8 atoms, 245 k-points, spin-polarised, 5 steps): 9 s on 16 vCPUs (AMD EPYC).", "r²SCAN single point with band energies (8 atoms, 600 k-points, bands at 153 k-points, spin-polarised): 17 s on 16 vCPUs (AMD EPYC).", "r²SCAN single point with band energies (8 atoms, 600 k-points, bands at 3 k-points, spin-polarised): 33 s on 4 vCPUs (AMD EPYC).", "Together these used 38 vCPU-minutes."]}}